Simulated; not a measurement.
{"formula": "ZnInGaO4", "space_group": "R3m", "property": "point defect", "of": {"defect": "K on In's site"}, "method": {"name": "HSE06 supercell at one k-point, with the atoms relaxed from where r²SCAN left them after a search in PBEsol, and corrected for its size, with r²SCAN's changes of energy in a larger supercell of 175 atoms", "program": "VASP 6.6.1, with our DFT code for the band gap and the permittivities, and pydefect 0.10.1 for the correction", "known_error": "This sort of defect wasn't checked systematically, but donors' levels deeper than 0.1 eV were 0.3 eV from measured ones on average, and anion vacancies' 0.5 eV; it binds localised holes less deeply than our study in r²SCAN, by up to 2 eV in the widest gaps; those tests had no larger supercell and no relaxation in the hybrid. This method failed a later check on impurities of many sorts, though it would have passed without the cases in Ge. It missed 11 of 52 measured levels, and we allowed at most a fifth. With each missed one put at a band edge, it was off by 17% of the gap on average, and a guess of mid-gap by 24%. That leaves out 54 more, which it hadn't settled or hadn't been run for. Of the 33 in hosts other than Ge it missed 2, and was off by 9%, against that guess's 24%."}, "notes": ["Charges from 0 to −2 were calculated, in a supercell of 63 atoms whose images lie 9.9 Å apart. There, at one mean-value k-point, away from Γ, VASP relaxed 16 defect structures with PBEsol, and then, with r²SCAN, the best at each charge that the defect held. A relaxation stops, often at its first step in the second functional, once it is predicted to gain under 4 meV more in the first or 8 meV in the second, and that gain is counted. One that runs out of steps may have up to 50 meV left. The size correction (after Kumagai and Oba) uses a static permittivity of 9.4 to 13.0 by axis.", "Only the nearest neighbours are listed, so longer bonds may be left out.", "The remaining notes are on the crystal's structure and ground state.", "The gap of an oxide of Zn, Cd, In or tetravalent Sn in r²SCAN is often half the real one."], "caution": "Some of these results are doubtful; see the notes after them.", "values": {"host_band_gap_eV": 3.03, "stable_charges": [0, -1, -2], "further_charges_may_be_stable": true, "transition_levels": [{"charges": "0/-1", "above_valence_band_eV": null, "below_conduction_band_eV": null}, {"charges": "-1/-2", "above_valence_band_eV": 0.99, "below_conduction_band_eV": 2.03}], "capture_of_a_carrier": {"charge_before": -1, "captures": "electron", "zero_phonon_line_eV": 2.03, "relaxation_energy_eV": 1.04, "mean_phonon_energy_meV": 44, "huang_rhys_factor": 23.8, "classical_barrier_to_nonradiative_capture_eV": 0.23, "emission_peak_if_radiative_eV": 0.99, "emission_width_at_300_K_eV": 0.61}}, "structure": {"cell": {"a": 3.311, "c": 25.764}, "sites": [["Zn", "3a", 0, 0, 0], ["In", "3a", 0, 0, 0.2157], ["Ga", "3a", 0, 0, 0.4316], ["O", "3a", 0, 0, 0.0977], ["O", "3a", 0, 0, 0.3553], ["O", "3a", 0, 0, 0.5074], ["O", "3a", 0, 0, 0.9235]], "relaxed_in": "r²SCAN", "starting_structure": "a calculated one from the Materials Project"}, "ground_state": {"method": "r²SCAN", "program": "our DFT code", "energy_above_hull_meV_per_atom": 22, "magnetic_order": "none"}, "notes_on_the_results": {"notes": ["VASP then relaxed the perfect cell and four of the defect's structures in HSE06, on the same lattice. The perfect cell's atoms moved by up to 0.02 Å, which gained 0.02 eV, and the defect's structures were given the same moves beforehand. The valence-band top is the perfect cell's highest level, moved by r²SCAN's step from its k-point to the true top. The gap of 3.03 eV is HSE06's by our DFT code on r²SCAN's structure, plus the 0.02 eV by which relaxing widened it at the cell's k-point.", "With r²SCAN, VASP also relaxed the states that are stable or nearly so in a larger supercell, of 175 atoms whose images lie 12.8 Å apart, and corrected them likewise. That changed their energies by −0.04 eV at −1 and −0.11 eV at −2. HSE06 wasn't run in that cell, and its energies at those charges are given the same changes.", "As the Fermi level rises through the gap, the defect's charge goes from 0 to −1, then −2. (0/−1) isn't settled: at a charge of 0, a further hole may well be held like the one before it, but this method can't show by how much. (−1/−2) lies 0.99 eV above the valence-band top and 2.03 eV below the conduction-band bottom. It isn't known whether the defect can turn positive.", "Counting from the valence-band top, the study from r²SCAN's energies, in HSE06's gap of 3.01 eV on r²SCAN's structure, has (0/−1) not settled; (−1/−2) at 1.22 eV. That study's energy at a charge of −1 isn't plain r²SCAN's, whose self-interaction tends to spread a carrier. The trapped hole's energy is taken from its orbital, as calculated in the same structure without that carrier.", "At a charge of −2, it has 6 O at 2.49 to 2.53 Å, where In had 6 O at 2.18 Å. At a charge of −1, with one unpaired electron and 79% of the atoms' spin on one O, it has 6 O at 2.48 to 2.53 Å, where In had 6 O at 2.18 Å.", "At a charge of 0 it can rearrange, but the best such structure that was found misses being stable by 0.43 eV where it comes nearest: it has 7 O at 2.39 to 2.82 Å, where In had 6 O at 2.18 Å, and lies 0.7 Å off the site, and 2 O atoms have moved 1.0 Å off their sites, and two O have formed a bond of 1.49 Å.", "The defect's own relaxation in HSE06 gained 0.06 eV at 0, 0.29 eV at −1 and 0.02 eV at −2. With self-interaction taken out, the study in r²SCAN traps a hole 1.22 eV from the valence-band top, at a charge of −1. Methods can differ by half an eV or more on such a carrier, even on one structure.", "At a charge of −1 the defect can capture an electron from the conduction-band bottom, which frees 2.03 eV. The atoms then move, by 2.9 amu^½ Å in mass-weighted distance, and give 1.04 eV to phonons, so the emission peaks at 0.99 eV. Of that relaxation, 0.31 eV is the correction for the cell's size, mostly for the ions' polarisation beyond it. The motion and its forces are only those within the cell. By the forces that set off that motion, the phonons' mean energy is 44 meV, and so the Huang–Rhys factor is 24. That makes the band 0.50 eV wide at half its height in the cold, and 0.61 eV at 300 K. The two states' parabolas cross 0.23 eV up, which is the classical barrier to capture without light. Any error in HSE06's gap passes into these energies. Stiff modes rule the phonons' mean energy, so the Huang–Rhys factor is a lower bound. In our one test, HSE06 put the emission of C in GaN 0.6 eV too low.", "These further numbers aren't settled. By HSE06's own states, at 0, −1 and −2, (0/−1) lies 0.20 eV inside the valence band.", "HSE06 often makes so wide a gap too narrow, by a few tenths of an eV or, in the widest, by over 2 eV, so levels may lie further from one edge or both than is given, and one just inside the true gap may be missed.", "The functionals r²SCAN, HSE06 and DD-RSH-CAM agree that this defect can turn negative (an acceptor level), and that it is stable at a charge of 0, −1 and −2. A level counts here however deep it is, and needn't dope the crystal. Further charges may be stable in each. The one level that can be compared is (−1/−2): r²SCAN, HSE06 and DD-RSH-CAM put it 41%, 33% and 54% of the way up their gaps, and differ by 21% of the gap. Levels that aren't settled in r²SCAN or HSE06 are left out of this comparison, and the functionals may differ more on those. These results aren't independent: each hybrid starts from r²SCAN's structures and spins and tries no other charge, and r²SCAN takes HSE06's band edges.", "Across a series of dopants on In's site in this crystal, r²SCAN, HSE06 and DD-RSH-CAM only partly agree on the trend of the levels that all three give as values. Among 10 dopants, 23 pairs of those levels have the same charges and lie at least 5% of the gap apart in some functional, and all three put 18 of these pairs in the same order. That leaves out any level that one of them doesn't settle, on which they may agree less. On whether a dopant can turn positive, negative, both or neither anywhere in the gap, they agree for 10 of the 11 whose stable charges all three give."]}, "run_times": {"this_property": ["Our DFT code, r²SCAN single point (7 atoms, 121 k-points): 4 s on 4 vCPUs (AMD EPYC).", "Our DFT code, HSE06 single point with band energies (7 atoms, 121 k-points, bands at 3 k-points): 31 s on 16 vCPUs (AMD EPYC).", "Our DFT code, r²SCAN single point with band energies (7 atoms, 432 k-points, bands at 4 k-points): 5 s on 4 vCPUs (AMD EPYC).", "Our DFT code, r²SCAN DFPT Γ-point phonons, permittivity and Born charges with their ground state (7 atoms, 256 k-points, further k-points of its own for the field's response): 15 s on 16 vCPUs (AMD EPYC).", "pydefect, finite-size charge corrections, 25 runs: 2 to 5 s each on 4 vCPUs, summing to 56 s.", "Its runs, timed or not, include those on the perfect crystal, and the semilocal search for the defect's structures."]}}